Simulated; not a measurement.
{"formula": "Cr2Cu2As3O", "space_group": "P4/nmm", "property": "magnetic ground state among collinear orders", "method": {"name": "r²SCAN+rVV10", "program": "dft", "known_error": "On metals of V to Ni other than oxides and halides in our tests, it told rightly whether a magnet has a net moment or is an antiferromagnet in 82 of 96, made strong magnets' net moments 14% too large on average, and gave moments to 13 of 22 that have no magnetic order. Its competing phases and elements may have used any of our builds. Put on one zero, their energies agreed within 0.13 meV per atom in nine of ten, but about one magnetic run in fifty ended in another state."}, "notes": ["The moments are spins alone, and a site's is that within a sphere whose radius is about 0.4 of its atom's shortest bond.", "A label such as Cr1 counts that element's sites, in the structure's order.", "Plain r²SCAN's moments in the antiferromagnetic metals that we tested were about right where the measured ones are large, but 1 to 2 μB too high where those are about 2 μB or less. Plain r²SCAN also gives moments, small or large, to many metals that have no magnetic order."], "caution": "Some of these results are doubtful; see the notes after them.", "structure": {"origin_choice": 2, "cell": {"a": 3.831, "c": 17.221}, "sites": [["Cr", "2c", 0.25, 0.25, 0.117], ["Cr", "2c", 0.25, 0.25, 0.4734], ["Cu", "4f", 0.75, 0.25, 0.2477], ["As", "2a", 0.75, 0.25, 0], ["As", "2c", 0.25, 0.25, 0.3308], ["As", "2c", 0.25, 0.25, 0.8428], ["O", "2b", 0.75, 0.25, 0.5]], "relaxed_in": "r²SCAN+rVV10", "starting_structure": "a calculated one, made by putting other elements into a structure from the Materials Project or the Crystallography Open Database and relaxing it with the learned potential PET-OMat"}, "values": {"magnetic_order": "antiferromagnetic", "kind_of_order_is_decided_in_this_method": true, "net_moment_μB_per_formula_unit": 0.0, "site_moments_μB": {"Cr1": [3.49, -3.49], "Cr2": [2.56, -2.56], "Cu": [0.05, -0.05], "As1": [0.14, -0.14], "As2": [0.09, -0.09], "As3": [0.13, -0.13]}, "list_of_orders": [{"order": "the ground state's order (spins opposed in all of the Cr2–Cr2 pairs at 2.89 Å, none at 3.83 Å, none of the Cr1–Cr1 pairs at 4.85 Å and none of the Cr1–Cr2 pairs at 6.15 Å)", "energy_meV_per_magnetic_atom": -30}, {"order": "spins opposed in all of the Cr2–Cr2 pairs at 2.89 Å, none at 3.83 Å, none of the Cr1–Cr1 pairs at 4.85 Å and half of the Cr1–Cr2 pairs at 6.15 Å", "energy_meV_per_magnetic_atom": -13.6}, {"order": "parallel spins", "energy_meV_per_magnetic_atom": 0}, {"order": "spins opposed in half of the Cr2–Cr2 pairs at 2.89 Å, all at 3.83 Å, half of the Cr1–Cr1 pairs at 4.85 Å and none of the Cr1–Cr2 pairs at 6.15 Å", "energy_meV_per_magnetic_atom": 78}]}, "ground_state": {"method": "r²SCAN+rVV10", "program": "dft", "energy_above_hull_meV_per_atom": 224}, "notes_on_the_results": {"notes": ["By their coarse meshes of k-points, the list's energies can be several meV off.", "The crystal's relaxation moved far from the starting structure.", "The crystal's strongest bonds, judged by their lengths, formed layers before its relaxation, and now form a three-dimensional network.", "Spins are opposed in all of the Cr2–Cr2 pairs at 2.86 Å and in none of the Cr1–Cr1 pairs at 3.83 Å. The pairs that O bridges at over 140° are Cr–O–Cr at 3.83 Å (153°), all parallel.", "This is the lowest state found from 14 collinear starts. The list's distances and energies, per Cr, are from rougher runs with fewer k-points, on the structure relaxed from parallel spins. With the two compared states relaxed and with the full k-points, this state lies 36 meV per Cr below parallel spins. The list leaves out further states, from +6.4 up."]}}